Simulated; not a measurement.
{"formula": "Ag2RuCl6", "space_group": "P-1", "property": "band gap", "method": {"name": "HSE06, without phonons or spin–orbit coupling", "program": "dft", "known_error": "In our one test on a magnet of a 4d or 5d metal HSE06's gap was about 2 eV wider than the measured one, and in 44 magnetic insulators of 3d metals it missed by 0.7 eV on average."}, "notes": ["Whether the gap is direct is judged in the zone of the magnetic cell, which is twice as large as the crystal's primitive cell and folds its bands.", "The remaining notes are on the crystal's structure and ground state.", "r²SCAN+rVV10 can choose the wrong magnetic order, or give one to a crystal that really has none."], "caution": "The crystal's structure or ground state is in some doubt; see the notes after the results.", "values": {"band_gap_eV": 1.38, "gap_type": "direct", "least_direct_gap_eV": 1.38}, "structure": {"cell": {"a": 6.272, "b": 6.313, "c": 6.516, "alpha": 61.83, "beta": 63.71, "gamma": 66.88}, "sites": [["Ag", "2i", 0.2275, 0.3147, 0.2596], ["Ru", "1a", 0, 0, 0], ["Cl", "2i", 0.1785, 0.3285, 0.6956], ["Cl", "2i", 0.2289, 0.9217, 0.2373], ["Cl", "2i", 0.3095, 0.7241, 0.8174]], "relaxed_in": "r²SCAN+rVV10", "starting_structure": "a calculated one, made by putting other elements into a structure from the Materials Project or the Crystallography Open Database and relaxing it with the learned potential PET-OMat"}, "ground_state": {"method": "r²SCAN+rVV10", "program": "dft", "energy_above_hull_meV_per_atom": 0, "band_gap_eV": 0.21, "magnetic_order": "antiferromagnetic", "kind_of_order_is_decided_in_this_method": false}, "notes_on_the_results": {"notes": ["The remaining notes are on the crystal's structure and ground state.", "The crystal's relaxation began in space group R-3 with 9 atoms in the primitive cell, and didn't keep that symmetry.", "The magnetic order is undecided, since the states that were compared may fill their orbitals differently.", "The ground state leaves out spin–orbit coupling, which is strong on Ru, and can change or remove the moments, and with them the order and any gap."]}, "run_times": {"this_property": ["HSE06 single point with band energies (18 atoms, 18 k-points, bands at 8 k-points, spin-polarised): 35 s on 16 vCPUs (AMD EPYC)."]}}